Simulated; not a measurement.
{"formula": "SrMn7N10", "space_group": "Pc", "property": "Bader charges", "method": {"name": "r²SCAN, with Bader's analysis of the density", "program": "our DFT code", "known_error": "In our tests on over 100 crystals, our DFT code's and VASP's mean charges of an element differed by 0.01 e in the median, and by about 0.3 e at most, in perchlorates, where our DFT code's match a calculation with all the electrons."}, "notes": ["Sites are numbered by element in the order of the structure's list, and are given only where an element's atoms differ by 0.05 e or more.", "A Bader charge is not an oxidation state: in a salt it's usually smaller, and in an alloy it also counts how the atoms share the space.", "Our own script averages the atoms' charges, and gives any maximum of the density on a bond between two like atoms of a non-metal or metalloid to those atoms.", "Electrons between the atoms, as in an electride, count as an atom's unless the density has a maximum there.", "The remaining notes are on the crystal's structure and ground state.", "r²SCAN can give a metal moments that are too large, or that the real one lacks, and can choose the wrong order."], "caution": "The crystal's structure or ground state is in some doubt; see the notes after the results.", "values": {"mean_charges_e": {"Sr": 1.64, "Mn": 1.55, "N": -1.25}, "charges_of_unlike_sites_e": {"Mn1": 1.55, "Mn2": 1.53, "Mn3": 1.51, "Mn4": 1.56, "Mn5": 1.55, "Mn6": 1.58, "Mn7": 1.58, "N1": -1.35, "N2": -1.24, "N3": -1.28, "N4": -1.28, "N5": -1.18, "N6": -1.28, "N7": -1.3, "N8": -1.19, "N9": -1.21, "N10": -1.19}, "mean_basin_volumes_Å3": {"Sr": 21.3, "Mn": 9.2, "N": 15.6}}, "structure": {"cell": {"a": 6.961, "b": 7.216, "c": 10.148, "beta": 108.04}, "sites": [["Sr", "2a", -0.0321, 0.0084, -0.0512], ["Mn", "2a", 0.0484, 0.3753, 0.2957], ["Mn", "2a", 0.2219, 0.3682, 0.6209], ["Mn", "2a", 0.3609, -0.0234, 0.7838], ["Mn", "2a", 0.4081, 0.3689, 0.934], ["Mn", "2a", 0.5398, 0.0269, 0.5994], ["Mn", "2a", 0.6001, 0.3637, 0.2368], ["Mn", "2a", 0.796, 0.3855, 0.5443], ["N", "2a", -0.004, 0.3547, 0.4637], ["N", "2a", 0.144, 0.1589, 0.2674], ["N", "2a", 0.1746, 0.4055, 0.7882], ["N", "2a", 0.3237, 0.1337, 0.6317], ["N", "2a", 0.3745, 0.444, 0.099], ["N", "2a", 0.4394, 0.1096, 0.9477], ["N", "2a", 0.6012, 0.11, 0.258], ["N", "2a", 0.5959, 0.525, 0.8991], ["N", "2a", 0.7398, 0.1629, 0.5941], ["N", "2a", 0.8041, 0.4297, 0.1691]], "relaxed_in": "r²SCAN", "starting_structure": "a calculated one from the Materials Project"}, "ground_state": {"method": "r²SCAN", "program": "our DFT code", "energy_above_hull_meV_per_atom": 276, "magnetic_order": "antiferromagnetic"}, "notes_on_the_results": {"notes": ["The remaining notes are on the crystal's structure and ground state.", "The crystal's relaxation moved far from the starting structure.", "The ground state's bands, in r²SCAN, touch or overlap only slightly, and that functional can close a real gap."]}, "run_times": {"this_property": ["Our DFT code, r²SCAN single point with Bader charges (72 atoms, 96 k-points, spin-polarised): 26 min on 16 vCPUs (Intel Xeon)."]}}